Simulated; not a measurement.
{"formula": "TiVAu", "space_group": "P4/nmm", "property": "Mössbauer parameters", "of": {"nucleus": "197Au"}, "method": {"name": "r²SCAN", "program": "dft", "known_error": "Those of linear gold(I) were 11 to 38% too small, and those of square-planar gold(III) up to 1.9 mm/s off, most of all where the measured one is near zero. These runs use the DFT code's usual PAW data, as the ground state did."}, "notes": ["The hyperfine field rests on the calculated magnetic order, leaves out its orbital and dipolar parts, which can be as large, and isn't given as a value. It has hardly been tested at this nucleus, and may be several times off.", "Spin–orbit coupling is left out, which can move the gradients at and beside Au. In our tests it moved some heavy elements' by next to nothing, and Bi's in Bi₂Se₃ by over half.", "The gradients are those of the magnetic state, whose order, uneven filling of the orbitals or slight distortion can give a site a gradient or an asymmetry that the structure's symmetry forbids.", "The line was fitted to shifts from −1.47 to +2.45 mm/s, so one outside that range may be further off.", "The remaining notes are on the crystal's structure and ground state.", "r²SCAN can give a metal moments that are too large, or that the real one lacks, and can choose the wrong order.", "r²SCAN's large moments on V made several metals' volumes over 5% too large in our tests."], "values": {"sites": {"Au": {"isomer_shift_mm_per_s": null, "quadrupole_splitting_mm_per_s": -1.91, "Vzz_1e21_V_per_m2": -18.0, "asymmetry": 0, "Vzz_axis": "along c (towards a neighbouring V)", "contact_hyperfine_field_T": null}}}, "structure": {"origin_choice": 2, "cell": {"a": 3.314, "c": 8.826}, "sites": [["Ti", "2c", 0.25, 0.25, 0.2453], ["V", "2c", 0.25, 0.25, 0.9293], ["Au", "2c", 0.25, 0.25, 0.5967]], "relaxed_in": "r²SCAN", "starting_structure": "a calculated one from the Alexandria database"}, "ground_state": {"method": "r²SCAN", "program": "dft", "energy_above_hull_meV_per_atom": null, "magnetic_order": "antiferromagnetic"}, "notes_on_the_results": {"notes": ["The parameters are for atoms at rest. Velocities are for the γ ray of 77.3 keV. The splitting has the sign of eQVzz, for the ground level's tabulated quadrupole moment Q of +547 mb (Stone, IAEA, INDC(NDS)-0833, 2021).", "At Au the isomer shift comes out as +4.60 mm/s.", "At Au the calculation gives a contact hyperfine field of size 10.3 T.", "By Löwdin's projections in the DFT code, Au's d orbitals hold 9.60 electrons, and dxy + dx²−y² − (dxz + dyz)/2 − dz² is +0.03, with z along the axis of Vzz. These counts move charge from anions to cations, so they compare only between sites with like neighbours, and to about 0.03 electron. A positive imbalance makes Vzz more positive, but uneven p orbitals, which aren't counted, often outweigh it.", "The isomer shift is against a source in Pt, from the density at the nucleus by a straight line that is fitted to the measured shifts of 12 sites. It misses those by nearly a fifth of their range, so the shift isn't given as a value.", "The remaining notes are on the crystal's structure and ground state.", "We don't give the energy above the hull, which is in doubt."]}, "run_times": {"this_property": ["r²SCAN single point with electric field gradients (6 atoms, 4,056 k-points, spin-polarised): 4.2 min on 4 vCPUs (Intel Xeon).", "r²SCAN single point with electric field gradients on a coarser k-mesh as a check (6 atoms, 1,960 k-points, spin-polarised): 2.4 min on 4 vCPUs (Intel Xeon).", "r²SCAN single point, 2 runs (6 atoms, 1,024 k-points, spin-polarised): 2.5 to 3.7 min each on 4 vCPUs (AMD EPYC).", "Together these used 51 vCPU-minutes."]}}